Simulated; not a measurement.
{"formula": "BaZrO3", "space_group": "Pm-3m", "property": "the optical frequencies, with the atoms that move in each", "method": {"name": "lattice dynamics at Γ, starting from the crystal as relaxed in HSE06+D3", "program": "our DFT code", "run_in": "HSE06+D3", "as_run": ["Our DFT code calculated the vibrations at Γ by perturbation theory in HSE06+D3, for the relaxed crystal."], "in_general": "The harmonic frequencies at the zone centre of the primitive cell are calculated in the ground state's own method and magnetic order, for a metal or an insulator. They leave out the longitudinal shift, anharmonicity and the rest of the zone, so they can't show that a crystal is stable. Against 15 or more crystals' measurements, r²SCAN's and HSE06's highest frequency was typically 2 or 3% off, more if soft. Our DFT code gives the force constants, or VASP the forces on displaced atoms, from which our own scripts take them. The scripts impose the crystal's symmetry and the acoustic sum rule, and find the modes."}, "notes": ["Our DFT code calculated the vibrations at Γ by perturbation theory in HSE06+D3, for the relaxed crystal."], "values": {"lowest_optical_vibration_at_Γ_in_cm⁻¹": 109, "highest_vibration_at_Γ_without_the_longitudinal_shift_in_cm⁻¹": 526}, "structure": {"cell": {"a": 4.16}, "sites": [["Ba", "1a", 0, 0, 0], ["Zr", "1b", 0.5, 0.5, 0.5], ["O", "3c", 0, 0.5, 0.5]], "relaxed_in": "HSE06+D3", "starting_structure": "a measured one from the Crystallography Open Database"}, "notes_on_the_results": {"notes": ["Optical vibrations at Γ in cm⁻¹, each with the element that has the largest share of its kinetic energy: 109 (×3, 45% Ba), 199 (×3, 100% O), 210 (×3, 52% Zr), 526 (×3, 98% O). In a polar crystal these are the transverse frequencies.", "Each element's frequency in cm⁻¹, if one of its atoms moved in every primitive cell, all in step, with the other atoms held, as a root mean square over sites and directions: Ba 89, Zr 171 and O 334. The root mean square of all the frequencies at Γ, with the three acoustic ones as zero, is 273 cm⁻¹."]}, "run_times": {"this_calculation": ["Our DFT code, HSE06+D3 DFPT Γ-point phonons with their ground state (5 atoms, 128 k-points): 66 s on 16 vCPUs (Intel Xeon)."]}}